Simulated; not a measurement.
{"fragment": "SiH2I2", "formula": "SiH2I2", "covered_by": "CH3*, 14 in the cell, or 10.3 a nm²", "face": "C54-TiSi₂(111)", "about": "Part of a network of reactions for the thermal atomic layer deposition of TiSi2 on itself. The slab was cut from the crystal at rev-vdW-DF2's lattice (a = 4.805, b = 8.267, c = 8.541 Å), and is 6.9 Å thick, with its lowest 42% of atoms held and Si outermost. In rev-vdW-DF2 it had the lowest surface energy of 26 endings of 9 low-index faces that aren't polar, each in its smallest cell, at chemical potentials midway between those of the film's equilibria with its two neighbouring solids. In rev-vdW-DF2's tests of this slab with Cl, CO and an adatom, a finer k-mesh than the energies' moved an energy of adsorption by up to 0.01 eV (1.1%), a wider cell (where the site was the same) by 0.006 eV (0.5%), and more held layers by 0.04 eV (3.5%), where the percentages are of those energies' mean size. The film is taken to be this form of the crystal, though it may grow in another, or be amorphous.", "method": "Plane-wave PAW DFT in our DFT code. rev-vdW-DF2 made the structures and vibrations, from starts that learned potentials proposed, and r²SCAN+rVV10, optB88-vdW and RPBE are single points on those structures. optB88-vdW is close kin to rev-vdW-DF2, so their agreement shows little. RPBE has no dispersion, so it binds large fragments too weakly, to the slab and to each other. A star marks what is adsorbed. Energies are electronic, with no zero-point energy unless they say so. PET-MAD ran with D3 dispersion. The slab is Ti24Si48, with its lowest 30 atoms held, in a cell of 1.36 nm² by 27.5 Å, with a dipole correction. Its k-mesh is 2×2 shifted for structures and 3×3 for energies, which are extrapolated from a Gaussian smearing of 0.2 eV. Each energy had a search for lower electronic states. rev-vdW-DF2's also tested for a magnet, and the other methods have spin only where it found one. In a bond or a structure the slab's atoms are marked (s) and the layer's (l), and z is from the slab's highest atom under the layer alone. Atoms count as bonded within 1.22 times the sum of their covalent radii plus 0.1 Å, and hollows of different stacking aren't told apart. Wavenumbers are with the slab held still, so by the reduced mass the stretch of a bond to one of its atoms is too low, by up to about half where that atom is much the lighter. The layer is held still too, so the stretch of a heavy atom's bond to one of its light atoms can be several times too low. The layer's copies are spectators, and whatever the equation names is added to them. Every structure has that same count, which stay whole on the slab but are arranged anew, and its energy is taken against the layer alone, as its own search arranged it, which needn't be the lowest way. What is added can squeeze the spectators into the rest of a small cell, which can cost more than on a wide face at this coverage. Only a metal atom that is added, bare or in a complex, may bond to spectators, and not if one of its ligands is their like. Any other bond to one counts as another species, and so as another step. Whether such a layer would form, or last at a process's temperature, isn't tested here.", "the_layer_alone_in_rev-vdW-DF2": {"copies_by_their_bonds": {"C to 1 Si": 9, "C to 1 Si and 1 Ti; H to 1 Ti": 3, "C to 1 Si and 1 Ti": 1, "C to 1 Si and 2 Ti; H to 1 Ti (×2)": 1}, "it_rebuilds_the_face": "It moves atoms of the slab by up to about 1.6 Å."}, "known_errors": ["Against 9 binding energies of H, O and small molecules on Ru, Rh and Ir, derived from measurements, the mean absolute error was 0.33 eV (29% of the mean size) in rev-vdW-DF2, 0.49 (43%) in r²SCAN+rVV10, 0.33 (29%) in optB88-vdW and 0.29 (25%) in RPBE. In rev-vdW-DF2, all of them were too strong. RPBE's error is mostly that of NH₃ and two alkanes, which it binds too weakly or not at all. In rev-vdW-DF2, 7 differences between them of over 0.2 eV (0.61 on average) were 25% off, and 100% had the right sign. So rev-vdW-DF2 missed our pass mark (0.2 eV and 25%, with differences under 50% off and 85% right in sign). Trends between faces are barely tested. No measured case had a halogen, a precursor or a large ligand, or was on Mo or a compound.", "That check is of clean faces. Among spectators only two values were checked, water's binding among O on Ru and CO's barrier to burning among O on Rh (with 0.44 of a layer, against the measured 0.5), and the mean absolute error was 0.18 eV (20% of the mean size) in rev-vdW-DF2, 0.33 (37%) in r²SCAN+rVV10, 0.18 (21%) in optB88-vdW and 0.27 (30%) in RPBE. These are too few for a pass.", "A lower arrangement may exist. A fragment that is no step's reactant has seldom had such a start.", "Of 161 random states and tops on covered faces, a search twice as long from another seed found one lower by over 0.1 eV for 29 (18%), by 1.12 eV at most, and only a higher one for 25. It found one for 1 of the 2 that had none.", "In 14 random cases with no spin in the narrower cells, VASP's r²SCAN+rVV10 gave the saddles' heights over their two ends within 0.008 eV of this program's on average (1.0% of their mean size), and 0.04 eV at worst."], "search": "The learned potential PET-MAD relaxed 112 starts, and then 64 changes to the lowest. The starts brought the free molecule down onto the layer or into a hole in it, or took its poses from the clean face, so a lower form may lie behind a barrier. Some were set aside, as two spectators came within bonding distance (34 starts); one of the slab's atoms left its site (15 starts); it broke up (2 starts); a spectator rose out of contact with the slab (1 start). Another learned potential relaxed the lowest again. DFT relaxed 6 of the proposed structures. The given state is from one that was taken from the path of a step.", "reaction": "SiH2I2(g) → SiH2I2*", "its_energy_eV": {"covered": {"rev-vdW-DF2": -0.45, "r²SCAN+rVV10": -0.46, "optB88-vdW": -0.6, "RPBE": 0.24, "range": "0.84 eV, 192% of their mean size (0.15 eV without RPBE)", "signs": "differ, but only by RPBE's"}, "clean": {"rev-vdW-DF2": -0.52, "r²SCAN+rVV10": -0.5, "optB88-vdW": -0.58, "RPBE": 0.34}}, "rise_from_the_clean_face_eV": {"rev-vdW-DF2": 0.07, "r²SCAN+rVV10": 0.04, "optB88-vdW": -0.03, "RPBE": -0.1, "range": "0.17 eV, of values near zero (0.10 eV without RPBE)", "signs": "differ, but only by RPBE's"}, "in_rev-vdW-DF2": {"bonded": "it lies clear of the slab", "bonded_on_the_clean_face": "I to 1 Ti", "bonds_to_the_slab_Å": "none, and the nearest contact is 4.71 Å", "own_bonds_Å": {"I1–Si2": 2.46, "Si2–H3": 1.49, "Si2–H4": 1.49, "Si2–I5": 2.45}, "bader_charge_e": 0.02, "bader_charges_e": {"I1": -0.51, "Si2": 2.27, "H3": -0.62, "H4": -0.62, "I5": -0.5}, "work_function_eV": {"the_layer_alone": 3.67, "with_it": 3.59}, "wavenumbers_cm-1": "13 15 17 26 29 57 80 308 375 469 640 757 894 2175 2201", "to_the_nearest_spectators_Å": ["H4–H(l) 2.22", "H4–H(l) 2.42", "I1–H(l) 3.23"], "structure_Å": "I1 0.00 0.00 4.68; Si2 -0.66 2.35 4.95; H3 -1.07 2.54 6.37; H4 -1.77 2.63 4.01; I5 1.17 3.92 4.48; H(l) -2.71 3.53 2.21; H(l) -2.73 1.28 2.25; H(l) 1.54 0.92 2.00"}, "notes": ["SiH2I2* is bound differently on the clean face (I to 1 Ti), so the two faces' values are of unlike states."], "doubts": ["Some of these results are doubtful; see the notes after them."], "notes_on_the_results": {"doubts": ["SiH2I2*, with the layer, moves an atom of the slab by about 1.66 Å, so it doesn't simply lie on the face as that was cut.", "SiH2I2* on the clean face has a pose 0.46 eV lower in rev-vdW-DF2 that counts as broken, though its Si–H distance is only 2.06 Å, so its energy depends on where a bond is taken to end.", "In rev-vdW-DF2 2 of 5 starts of SiH2I2* on the clean face didn't stay as they were. The lowest of those became SiHI2* + H*, 0.46 eV below the given state, which may be short-lived.", "On PET-MAD 17 of 112 starts of SiH2I2* on the clean face broke up, so it may split as it lands. Its state is only the lowest that stayed whole."]}, "run_times": ["a search for a fragment's layers with the learned potential PET-MAD (168 atoms): 6,295 s on 16 vCPUs (AMD EPYC).", "anneals by molecular dynamics, and relaxations with a learned potential, and not DFT (128 atoms): 128 s on one shared H100.", "relaxations with a learned potential, and not DFT, 2 runs (128 to 133 atoms): 1 to 2 s each on one shared H100.", "rev-vdW-DF2 relaxation of a slab in our DFT code, 11 runs (128 to 133 atoms): 31 to 346 s each on 16 vCPUs (AMD EPYC, Intel Xeon).", "rev-vdW-DF2 single point on a slab in our DFT code, with a search for lower electronic states, 6 runs (128 to 133 atoms): 34 to 493 s each on 16 vCPUs (AMD EPYC, Intel Xeon).", "a search for a fragment's poses with the learned potential PET-MAD (77 atoms): 744 s on 16 vCPUs (AMD EPYC).", "a search for a fragment's poses among spectators with the learned potential PET-MAD (133 atoms): 1,170 s on 16 vCPUs (AMD EPYC).", "r²SCAN+rVV10 single point on a slab in our DFT code, with a search for lower electronic states, 3 runs (128 to 133 atoms): 141 to 388 s each on 16 vCPUs (AMD EPYC, Intel Xeon).", "optB88-vdW single point on a slab in our DFT code, with a search for lower electronic states, 3 runs (128 to 133 atoms): 56 to 73 s each on 16 vCPUs (AMD EPYC, Intel Xeon).", "RPBE single point on a slab in our DFT code, with a search for lower electronic states, 3 runs (128 to 133 atoms): 42 to 66 s each on 16 vCPUs (AMD EPYC, Intel Xeon).", "rev-vdW-DF2 force constants of an adsorbate by finite differences in our DFT code (133 atoms): 443 s on 16 vCPUs (AMD EPYC)."]}